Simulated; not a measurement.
{"formula": "Ga", "space_group": "P-1", "property": "optical response and colour of a metal", "method": {"name": "r²SCAN", "program": "dft", "known_error": "In our tests on 21 metals, its reflectance near 633 nm missed the measured one by 4 percentage points in the median, but by 19 to 28 in copper, TiN and AuAl₂, and in an earlier test by 38 in VN."}, "notes": ["The spectrum is that of independent particles, without local fields or spin–orbit coupling. The free electrons' damping isn't calculated, but taken as 0.1 eV. The transitions between bands are smeared by 0.1 eV, and their lifetimes, which would smooth peaks and dips, are left out.", "A reflectance is a flat surface's at normal incidence, and the colour is that of its mirror reflection in daylight. They and ε are means over polarisations. The film is free-standing and has that mean ε, and the sunlight is AM1.5G. The sphere is far smaller than the wavelength, and a value for a range is a mean over photon energy.", "The lowest plasmon is taken as the first energy at which ε₁ rises through zero with an ε₂ under 2, or under 5 if that zero is sharp. The strongest peak of energy loss can lie far higher. Over 8 eV ε₁ often grazes zero, so the plasmon can be many eV wide, and another zero could have counted. Its energy hasn't been tested against measurement."], "caution": "The crystal's structure or ground state is in some doubt; see the notes after the results.", "values": {"unscreened_plasma_energy_of_free_electrons_eV": 10.81, "least_unscreened_plasma_energy_over_polarisations_eV": 10.06, "polarisation_of_plasmon_and_onset": "in the direction in which the crystal conducts best", "lowest_plasmon_eV": 13.76, "interband_onset_eV": null, "reflectance_percent": {"450 nm": 87, "550 nm": 85, "633 nm": 83, "650 nm": 82}, "permittivity_at_633_nm": {"ε1": -40, "ε2": 39}, "interband_ε2": {"0.5 eV": 75, "0.75 eV": 47, "1 eV": 42, "1.25 eV": 42, "1.5 eV": 40, "2 eV": 36, "3 eV": 9.7, "5 eV": 1.8}, "plasmonic_quality_−ε1/ε2_at_633_nm": 1.0, "colour_CIELAB": {"L*": 94, "a*": -1, "b*": -1, "C*": 2}, "sunlight_absorbed_by_an_opaque_piece_percent": 14, "daylight_through_a_10_nm_film_percent": 7, "width_of_hyperbolic_range_eV": 0.0, "absorption_of_a_small_sphere_in_water_um2_per_um3": {"400 to 700 nm": 3.7, "700 to 1350 nm": 1.5}, "mean_interband_ε2_from_800_to_2500_nm": 47}, "structure": {"cell": {"a": 2.766, "b": 4.177, "c": 5.495, "alpha": 104.5, "beta": 102.66, "gamma": 109.94}, "sites": [["Ga", "1a", 0, 0, 0], ["Ga", "2i", 0.4733, 0.3037, 0.6616]], "relaxed_in": "r²SCAN", "starting_structure": "a calculated one from the Alexandria database"}, "ground_state": {"method": "r²SCAN", "program": "dft", "energy_above_hull_meV_per_atom": 88, "magnetic_order": "none"}, "notes_on_the_results": {"notes": ["The free electrons' plasma energy is 10.81 eV (12.0 nearly perpendicular to the ab plane, 10.3 at 11° from a and 10.1 at 31° from b). The plasmon is given for light polarised in the direction in which the crystal conducts best. With the transitions between bands, the lowest plasmon lies at 13.76 eV, where that polarisation's ε₁ rises through zero and ε₂, with the free electrons' part, is 0.12.", "Up to 8 eV, the mean ε₂ of the transitions between bands has a local peak of 76 at 0.5 eV. For light polarised in the direction in which the crystal conducts best, the ε₂ of the transitions between bands is already over 1 at 0.3 eV, the lowest energy that is looked at, so no onset is given. A clear window, in which it stays under 1 just above the plasmon, is looked for only where the plasmon lies under 5 eV.", "At 633 nm, by axis, ε is −50 + 36i at 25° from a, −46 + 28i at 21° from c and −25 + 54i at 23° from b. Depending on the polarisation, the reflectance runs from 76 to 87%, a contrast of 11 points.", "The absorption of a small sphere of it in water has no strong, clear peak between 0.5 and 5 eV, but rises to 34 μm² per μm³ by 5 eV. The sphere's plasmon needs ε₁ near −3.5 and a small ε₂.", "The remaining notes are on the crystal's structure and ground state.", "The crystal's relaxation moved far from the starting structure.", "Another structure of this formula, a measured one (COD 9008085) in space group Cmce, lies 87 meV per atom below the crystal."]}, "run_times": {"this_property": ["r²SCAN single point with independent-particle optics (3 atoms, 1,232 k-points, 38 bands, k·p interpolation between the k-points): 47 s on 4 vCPUs (AMD EPYC)."]}}